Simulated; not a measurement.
{"formula": "Ba2Pd6GaSn", "space_group": "C2/m", "property": "orbital make-up of the electronic states", "method": {"name": "r²SCAN, with Löwdin's projections of the states", "program": "our DFT code", "known_error": "In our tests on 61 crystals, our DFT code and VASP agreed within 0.05 eV on a centre and 1 point on a share nine times in ten, but another choice of orbitals often changes a share by 10 to 60% of itself, and typically moves a centre by 0.1 eV, or by 0.3 for an early metal's d and 0.7 for a metal's p."}, "notes": ["Our DFT code projects the states on free atoms' orbitals, made orthogonal by Löwdin's method, and our own script averages over energy, so counts and shares are approximate.", "A shell's centre is the mean energy of the middle 80% of its filled states, over all its element's atoms, and its marks are the means around their 10% and 90% points. Its count includes its share of the bonds, so a formally empty shell has one too.", "Energies are from the Fermi level, and states are counted down to −12 eV, or −17 for Ba 5p, Ga 4s, Ga 4p, Sn 5s and Sn 5p. A shell may have gaps between its marks, so its centre is a mean and needn't be a level. Weight in a distant band can pull a mark far out, and the centre too.", "Densities of states are of both spins, and are converged to about 5%, except beside narrow peaks and in dips. Those at the Fermi level are averaged over about 0.1 eV, so beside a steep edge they take in its tail.", "The rest of the states lies in shells that aren't named, such as most elements' outer s, or in no orbital, as between the atoms. Most metals' empty p shells aren't projected on, so their neighbours' counts and shares take in part of that weight.", "The empty d shell of Ba is projected on for the shares, and not for the counts.", "The d shell of Ba is wide enough to take in part of the neighbours' states, so its weight at the Fermi level can be too high.", "These states are calculated without spin–orbit coupling, which would split Ba 5p and Sn 5p."], "structure": {"cell": {"a": 12.45, "b": 5.736, "c": 8.521, "beta": 131.06}, "sites": [["Ba", "4i", 0.2555, 0, 0.7073], ["Pd", "4i", 0.2466, 0, 0.1124], ["Pd", "8j", 0.0273, 0.2443, 0.782], ["Ga", "2a", 0, 0, 0], ["Sn", "2d", 0, 0.5, 0.5]], "relaxed_in": "r²SCAN", "starting_structure": "a calculated one from the Alexandria database"}, "values": {"filled_shells": {"Ba 5p": {"electrons_per_atom": 6.0, "centre_eV": -13.6, "lower_mark_eV": -13.7, "upper_mark_eV": -13.2}, "Pd 4d": {"electrons_per_atom": 9.5, "centre_eV": -2.79, "lower_mark_eV": -4.2, "upper_mark_eV": -1.5}, "Ga 4s": {"electrons_per_atom": 1.3, "centre_eV": -6.77, "lower_mark_eV": -7.7, "upper_mark_eV": -2.4}, "Ga 4p": {"electrons_per_atom": 2.3, "centre_eV": -2.71, "lower_mark_eV": -5.1, "upper_mark_eV": -0.5}, "Sn 5s": {"electrons_per_atom": 1.4, "centre_eV": -8.01, "lower_mark_eV": -8.7, "upper_mark_eV": -3.2}, "Sn 5p": {"electrons_per_atom": 2.9, "centre_eV": -2.91, "lower_mark_eV": -5.2, "upper_mark_eV": -0.5}}, "states_at_the_fermi_level_per_eV_per_atom": 0.35, "mean_states_per_eV_per_atom_in_ranges_from_the_fermi_level": {"−1.5 to 0 eV": 0.52, "−0.3 to 0 eV": 0.25, "0 to 0.3 eV": 0.41, "0 to 1.5 eV": 0.42}, "shares_at_the_fermi_level_percent": {"Pd 4d": 31, "Sn 5p": 20, "Ga 4p": 13, "Ba 5d": 12, "Ga 4s": 1, "Sn 5s": 1, "the rest": 22}, "states_at_the_fermi_level_per_eV_per_atom_of_its_element": {"Ba 5d": 0.21, "Pd 4d": 0.18, "Ga 4s": 0.039, "Ga 4p": 0.45, "Sn 5s": 0.037, "Sn 5p": 0.68}}, "ground_state": {"method": "r²SCAN", "program": "our DFT code", "energy_above_hull_meV_per_atom": 45, "magnetic_order": "none"}, "notes_on_the_results": {"notes": ["Within 1.5 eV of the Fermi level the density of states, per eV and atom and averaged over about 0.1 eV, is highest (1.32) at the lower end of that range. Within 1.5 eV of the Fermi level it is lowest (0.21) at −0.25 eV."]}, "run_times": {"this_property": ["Our DFT code, r²SCAN single point with density of states, 2 runs (10 atoms, 7×7×7 k-mesh, 14×14×14 k-mesh for the density of states): 71 to 74 s each on 16 vCPUs (AMD EPYC).", "Of these, the runs added for the analysis of the shells (methods run: r²SCAN) used 20 vCPU-minutes.", "Of these, the runs added for the analysis of the Fermi level (methods run: r²SCAN) used 19 vCPU-minutes.", "A calculation may also rest on runs that weren't added for it."]}}